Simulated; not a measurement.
{"stack_from_the_bottom_up": "Ru(0001) | about 28 O atoms per nm² | Ru(0001)", "subject": "The electrical resistance and the adhesion of a join that holds foreign atoms, such as an etch, a precursor or the air leaves, as at the floor of a via in a chip's wiring.", "series": ["Conductors on both sides of about 28 O atoms per nm² (what changes is the conductor)", "Ru(0001) | about 28 O atoms per nm² | another conductor (what changes is that conductor, and with it the match of the lattices)", "O between two crystals of Ru(0001) (what changes is its amount)"], "method": {"structure": "Plane-wave PAW r²SCAN in our DFT code, at 0 K, with a smooth cutoff centred on 540 eV and no spin–orbit coupling. The slab has 106 atoms and 57 Å², with vacuum beyond it and a dipole correction. Its crystals share one plane lattice, at which each bulk was relaxed along the normal. Each lead's outer planes keep that bulk's spacing, and the upper ones move as one block. The rest was relaxed with 12 k-points in the plane and 0.2 eV of Gaussian smearing, without spin.", "search": "The learned potentials PET-MAD-XS and PET-MAD proposed forms, in 2,745 relaxations and short anneals. Those varied each crystal's translation and twin, the foreign atoms' places, and the number of each lead's atoms at its face (by whole formula units), which come from or go to its bulk. The first, independent searches ended 0.01, 0.06, 0.26 and 0.27 J/m² over PET-MAD's lowest, and others went on from their forms, so a lower one may well exist. r²SCAN relaxed 15 forms, and the lowest that kept both leads' crystals whole is given, whose start PET-MAD had put 0.02 J/m² over its own. The faces, their orientation and the repeat were chosen, and the foreign atoms were kept at the join and from forming a gas's molecules, so their loss wasn't tried.", "resistance": "Landauer transmission at zero bias between two semi-infinite perfect crystals, from plane-wave PAW DFT in our DFT code, in r²SCAN, PBEsol and LAK (the meta-GGA of Lebeda, Aschebrock and Kümmel), all on one structure. The junction's potential comes from a slab of 205 atoms, with about 15 Å or more of each crystal, k-points that span 38 Å or more, a Gaussian smearing of 0.1 eV and no search for lower electronic states. Each crystal's potential comes from a bulk run of its own. The plane waves fade out smoothly around 540 eV in r²SCAN, 510 eV in PBEsol and 570 eV in LAK. The conductance per area, G, is averaged over the electrons' energies at 300 K, with the atoms at rest, and is summed over 856 inequivalent k-points in r²SCAN, which the program refined. With G₁ and G₂ the perfect crystals' ballistic conductances, the specific resistance is 1/G − (1/G₁ + 1/G₂)/2, a formula that takes the arriving electrons' directions to be randomised. 1 fΩ m² is 10⁻¹⁵ Ω m².", "adhesion": "The work of separation is the least that was found for a cut at the join, with the foreign atoms free to take any place on either face, so a fast crack may need more. The leads' atoms only relax after each such move, though that can rebuild a face. None comes from or goes to the bulk on parting, so the faces keep any vacancies of the join. The potentials relaxed 879 partings, and r²SCAN their best 6. Those came from two independent searches, whose works agreed within 0.01 J/m². They tried other places for the foreign atoms only in cuts that ran among them or within about a plane of the nearest, though then from any depth, and only relaxed the other cuts. Each half keeps the stack's plane lattice, and was shaken and relaxed by r²SCAN, with no other search for reconstructions. The energies are single points with 28 k-points and 0.15 eV of smearing, extrapolated to none, each with a search for lower electronic states, which tries other magnetic orders in r²SCAN only. PBEsol and RPBE use r²SCAN's structures, scaled evenly to their own mean volume of the two leads."}, "checks_and_errors": {"resistance": "This method missed its lab check. On sharp joins of 27 pairs of elemental metals, the main method differed from the resistances measured in cold, mostly sputtered multilayers by a factor of 1.8 on average, with 16 too high, and several off by over threefold. A magnet counted by a quarter of the sum of its two spins' resistances. Without the 4 pairs that mix most in those samples the mean factor was 1.6. Where two pairs' measurements differ by over 75%, it ordered them rightly 83% of the time. Through a layer of h-BN it was many orders of magnitude under the one measurement, whose transferred sheet may not have been in clean contact. We found no usable measurement for a conducting liner, a residue or a compound's join. As a second code, SIESTA with TBtrans repeated 88 of our smaller junctions in PBEsol, on the same structures and by the same formula. Of those, 53 had a liner or residue, and 81 were drawn at random. It gave no result on 2 more. It hadn't finished 2 more. Our DFT code's whole resistance differed from SIESTA's by a median 1.9%, and by at most 17%.", "adhesion": "Works of adhesion missed our lab check, on 12 similar pairs, nearly all with Cu. Clean cells at 0 K differed from the measurements, most of which were made hot, by 99% of their size on average (10 too high).", "our_tests_of_these_stacks": "In 12 stacks, longer leads with refined k-points moved the resistance by under 4%, but by 9% through graphene. In eight, denser k-points moved the work by under 1%. The structure is far less sure. Nearly tied forms have differed twofold in resistance. In ten such joins a repeat of 1.6 to 2 times the area, with nearly the same amount, changed the resistance by a median 11% and by up to 33%. It changed the work by a median 11% and by up to 43%, except that the weakest join's doubled. Those changes include any misses of the searches. In 12 drawn at random, a search of twice the effort from another seed ended over 0.01 J/m² lower twice and higher twice, by up to 0.09 J/m² (about 4% of a typical work). ", "limits": "A join with foreign atoms is in the lowest form that was found with the conductors' faces free to rearrange, and not as a process would leave it. Leads of one conductor are aligned or twinned, so their clean join has no ordinary grain boundary and little or no resistance, whereas two conductors' has its own. The repeat is too small for wide islands. Semilocal functionals can make an oxide or a halide conduct too well."}, "layers_in_r²SCAN": {"lower Ru": {"crystal": "hcp", "surface_cells": 9, "principal_strains_in_the_plane_percent": [0.0, 0.0], "strain_along_the_normal_percent": 0.0}, "O": {"atoms": {"O": 16}, "atoms_per_nm2": 28.1, "range_of_their_heights_A": 2.75}, "upper Ru": {"crystal": "hcp", "surface_cells": 9, "principal_strains_in_the_plane_percent": [0.0, 0.0], "strain_along_the_normal_percent": 0.0, "least_angle_between_its_closest_rows_and_those_of_the_crystal_below_deg": 0}, "the_conductor's_atoms_at_the_join_beyond_two_perfect_faces": 0}, "resistance": {"by_method": {"r²SCAN": {"specific_resistance_fOhm_m2": 257, "conductance_per_fOhm_m2": 0.003881, "perfect_crystal's_ballistic_conductance_per_fOhm_m2": 1.68, "percent_of_channels_reflected": 99.8, "program's_estimate_of_the_k_sum's_error_in_the_conductance_percent": 1.0}, "PBEsol": {"specific_resistance_fOhm_m2": 223, "conductance_per_fOhm_m2": 0.004465, "perfect_crystal's_ballistic_conductance_per_fOhm_m2": 1.67, "percent_of_channels_reflected": 99.7, "program's_estimate_of_the_k_sum's_error_in_the_conductance_percent": 1.0}, "LAK": {"specific_resistance_fOhm_m2": 241, "conductance_per_fOhm_m2": 0.00414, "perfect_crystal's_ballistic_conductance_per_fOhm_m2": 1.69, "percent_of_channels_reflected": 99.8, "program's_estimate_of_the_k_sum's_error_in_the_conductance_percent": 1.0}}, "range_across_methods_as_percent_of_their_mean": 14.0, "what_it_adds_to_a_via_of_10_by_10_nm_in_r²SCAN_ohm": 2570}, "adhesion": {"the weakest cut": {"work_of_separation_J_m2": {"r²SCAN": 0.07, "PBEsol": -0.0, "RPBE": -0.09}, "O_atoms_on_each_half": {"lower": 7, "upper": 9}, "outer_layers_of_each_relaxed_half_ending_at_its_face": {"lower": "9 Ru / 9 Ru / 7 O", "upper": "9 Ru / 9 Ru / 9 O"}, "work_functions_of_the_parted_faces_in_r²SCAN_eV": {"lower half": 6.54, "upper half": 6.49}}}, "other_low_forms": [{"r²SCAN_energy_over_the_given_form_J_m2": 0.015, "r²SCAN_specific_resistance_fOhm_m2": 301, "doubts": ["Some of these results are doubtful; see the notes after them."], "notes_on_the_results": {"doubts": ["In r²SCAN: under 1% of the channels pass, so this is tunnelling, for which the method gives only trends and orders of magnitude."]}}, {"r²SCAN_energy_over_the_given_form_J_m2": 0.034, "r²SCAN_specific_resistance_fOhm_m2": 89.5, "doubts": ["Some of these results are doubtful; see the notes after them."], "notes_on_the_results": {"doubts": ["In r²SCAN: under 1% of the channels pass, so this is tunnelling, for which the method gives only trends and orders of magnitude."]}}], "with_copper_for_comparison": {"Cu(111) | about 28 O atoms per nm² | Cu(111)": {"specific_resistance_fOhm_m2": {"r²SCAN": 71.8, "PBEsol": 53.6, "LAK": 84.1}, "work_of_separation_J_m2": {"r²SCAN": 1.22, "PBEsol": 1.03, "RPBE": 0.43}, "notes": ["On parting, 21 Cu of the leads moved by over 1 Å (up to 3.6), and the work includes whatever that rebuilding gains."]}}, "bonds_and_charges_in_r²SCAN": {"O": {"its_atoms": {"O": {"atoms": 16, "mean_bader_charge_e": -0.78}}, "their_neighbours": {"O-O": {"shortest_A": 2.67}, "O-Ru": {"shortest_A": 1.96, "within_2.53_A": {"for_each_atom": 3.0, "mean_A": 1.97}}}, "the_leads'_atoms_that_it_touches_beyond_that_range": {"Ru": {"atoms": 18, "mean_bader_charge_e": 0.69}}}, "the leads' deeper relaxed planes": {"lower Ru": {"Ru": {"atoms": 18, "mean_bader_charge_e": 0.0}}, "upper Ru": {"Ru": {"atoms": 18, "mean_bader_charge_e": 0.0}}}, "net_bader_charge_e_per_nm2": {"O": -22.0}}, "notes": ["From the bottom up, the repeat's layers of atoms around the O are 9 Ru / 9 Ru / 7 O / 9 O / 9 Ru / 9 Ru, with 2.2, 1.2, 2.7, 1.2 and 2.2 Å between their mean heights. One plane there is crossed by no bond of under 3.04 Å between the leads' atoms.", "A small or negative work, as in r²SCAN, PBEsol and RPBE, is unsure, since these methods have no long-range dispersion and only r²SCAN relaxed the gap. A negative one can mean that the rearranged halves lie lower, or that the faces repel at that gap in that method.", "In r²SCAN, PBEsol and LAK: under 1% of the channels pass, so this is tunnelling, for which the method gives only trends and orders of magnitude."], "structure": {"about": "The relaxed slab. Its first 18 atoms and its next 18 are perfect crystal, which the lower and the upper lead continue.", "cell_A": [[8.1131, 0.0, 0.0], [-4.0565, 7.0261, 0.0], [0.0, 0.0, 37.0]], "atoms_A": [["Ru", 0.0, 0.0, 8.631], ["Ru", -1.352, 2.342, 8.631], ["Ru", -2.704, 4.684, 8.631], ["Ru", 2.704, 0.0, 8.631], ["Ru", 1.352, 2.342, 8.631], ["Ru", 0.0, 4.684, 8.631], ["Ru", 5.409, 0.0, 8.631], ["Ru", 4.057, 2.342, 8.631], ["Ru", 2.704, 4.684, 8.631], ["Ru", -2.704, 6.245, 6.5], ["Ru", 0.0, 1.561, 6.5], ["Ru", -1.352, 3.903, 6.5], ["Ru", 0.0, 6.245, 6.5], ["Ru", 2.704, 1.561, 6.5], ["Ru", 1.352, 3.903, 6.5], ["Ru", 2.704, 6.245, 6.5], ["Ru", 5.409, 1.561, 6.5], ["Ru", 4.057, 3.903, 6.5], ["Ru", 0.011, 1.577, 26.653], ["Ru", -2.693, 6.262, 26.653], ["Ru", -1.341, 3.919, 26.653], ["Ru", 5.42, 1.577, 26.653], ["Ru", 2.716, 6.262, 26.653], ["Ru", 4.068, 3.919, 26.653], ["Ru", 2.716, 1.577, 26.653], ["Ru", 0.011, 6.262, 26.653], ["Ru", 1.363, 3.919, 26.653], ["Ru", 1.363, 0.797, 28.784], ["Ru", -1.341, 5.481, 28.784], ["Ru", 0.011, 3.139, 28.784], ["Ru", 6.772, 0.797, 28.784], ["Ru", 4.068, 5.481, 28.784], ["Ru", 5.42, 3.139, 28.784], ["Ru", 4.068, 0.797, 28.784], ["Ru", 1.363, 5.481, 28.784], ["Ru", 2.716, 3.139, 28.784], ["Ru", -2.685, 6.256, 15.084], ["Ru", 0.001, 1.671, 15.04], ["Ru", -1.256, 3.849, 15.039], ["Ru", 0.001, 6.248, 15.028], ["Ru", 2.707, 1.561, 15.028], ["Ru", 1.258, 3.849, 15.039], ["Ru", 2.687, 6.256, 15.084], ["Ru", 5.408, 1.561, 15.028], ["Ru", 4.058, 3.881, 15.083], ["Ru", 4.057, 6.999, 12.893], ["Ru", 6.752, 2.335, 12.909], ["Ru", 5.385, 4.697, 12.894], ["Ru", -1.373, 7.014, 12.886], ["Ru", 1.362, 2.335, 12.909], ["Ru", 0.001, 4.695, 12.909], ["Ru", 1.374, 7.014, 12.886], ["Ru", 4.057, 2.364, 12.887], ["Ru", 2.729, 4.697, 12.894], ["Ru", -2.7, 6.247, 10.75], ["Ru", 0.0, 1.563, 10.761], ["Ru", -1.35, 3.902, 10.762], ["Ru", 0.0, 6.246, 10.724], ["Ru", 2.705, 1.561, 10.724], ["Ru", 1.351, 3.902, 10.762], ["Ru", 2.701, 6.247, 10.75], ["Ru", 5.409, 1.561, 10.724], ["Ru", 4.057, 3.899, 10.751], ["Ru", 1.364, 0.795, 20.186], ["Ru", -1.341, 5.48, 20.186], ["Ru", 0.012, 3.137, 20.185], ["Ru", 6.772, 0.795, 20.186], ["Ru", 4.068, 5.479, 20.185], ["Ru", 5.42, 3.137, 20.186], ["Ru", 4.068, 0.795, 20.18], ["Ru", 1.364, 5.48, 20.186], ["Ru", 2.716, 3.137, 20.186], ["Ru", 0.012, 1.577, 22.398], ["Ru", -2.693, 6.261, 22.398], ["Ru", -1.34, 3.919, 22.398], ["Ru", 5.42, 1.577, 22.397], ["Ru", 2.716, 6.261, 22.398], ["Ru", 4.068, 3.919, 22.398], ["Ru", 2.717, 1.577, 22.397], ["Ru", 0.012, 6.262, 22.397], ["Ru", 1.364, 3.919, 22.398], ["Ru", 1.364, 0.797, 24.539], ["Ru", -1.341, 5.481, 24.539], ["Ru", 0.011, 3.139, 24.539], ["Ru", 6.772, 0.797, 24.539], ["Ru", 4.068, 5.481, 24.539], ["Ru", 5.42, 3.139, 24.539], ["Ru", 4.068, 0.797, 24.539], ["Ru", 1.363, 5.481, 24.539], ["Ru", 2.716, 3.139, 24.539], ["O", 0.001, 3.123, 16.439], ["O", 4.068, 3.918, 18.995], ["O", 2.716, 6.26, 18.995], ["O", 1.364, 3.919, 18.997], ["O", 2.713, 1.578, 18.992], ["O", -2.693, 6.26, 18.995], ["O", -1.341, 3.919, 18.997], ["O", 2.625, 4.637, 16.244], ["O", 2.722, 0.01, 16.264], ["O", 0.012, 6.256, 18.993], ["O", 5.394, 0.01, 16.264], ["O", 4.058, 2.323, 16.266], ["O", 0.012, 1.575, 18.997], ["O", 0.001, 0.094, 16.244], ["O", 5.424, 1.578, 18.992], ["O", -2.622, 4.637, 16.244]]}, "run_times": ["r²SCAN relaxation of a bulk crystal, in our DFT code (2 atoms): 13 s on 8 vCPUs (AMD EPYC).", "r²SCAN relaxation of the bulk crystals on their common plane lattice, in our DFT code (2 atoms): 13 s on 8 vCPUs (AMD EPYC).", "search for the stack's forms with the learned potentials PET-MAD-XS and PET-MAD, 10 runs (106 to 107 atoms): 1,020 to 3,856 s each on 16 vCPUs (AMD EPYC, Intel Xeon).", "r²SCAN relaxation of the stack, in our DFT code, 15 runs (105 to 108 atoms): 15 to 46 s each on one H200.", "r²SCAN single point of a strained bulk crystal, in our DFT code (2 atoms): 27 s on 8 vCPUs (AMD EPYC).", "r²SCAN single point, in our DFT code, 5 runs (52 to 106 atoms): 28 to 115 s each on one H200.", "search for the weakest cut with the learned potentials PET-MAD-XS and PET-MAD, 2 runs (106 atoms): 282 to 337 s each on 16 vCPUs (AMD EPYC).", "r²SCAN relaxation of one of the parted halves, in our DFT code, 12 runs (52 to 54 atoms): 9 to 12 s each on one H200.", "PBEsol relaxation of a bulk crystal, in our DFT code (2 atoms): 8 s on 16 vCPUs (AMD EPYC).", "PBEsol single point, in our DFT code, 3 runs (52 to 106 atoms): 17 to 74 s each on one H200.", "RPBE relaxation of a bulk crystal, in our DFT code (2 atoms): 6 s on 16 vCPUs (AMD EPYC).", "RPBE single point, in our DFT code, 3 runs (52 to 106 atoms): 17 to 32 s each on one H200.", "r²SCAN transmission in our DFT code, 5 runs (205 atoms): 110 to 619 s each on one H200.", "PBEsol transmission in our DFT code, 2 runs (205 atoms): 135 to 525 s each on one H200.", "LAK transmission in our DFT code, 2 runs (205 atoms): 171 to 617 s each on one H200.", "r²SCAN transmission in our DFT code (205 atoms): 162 s on one H100."]}